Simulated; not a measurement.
{"formula": "Cs2HfS3", "space_group": "Cmcm", "property": "spin–orbit splittings at the band edges", "method": {"name": "r²SCAN with spin–orbit coupling", "program": "dft", "known_error": "In our tests on 11 semiconductors with no atom heavier than tellurium, r²SCAN's split-off energies were typically 5% under the measured ones (in Carrier and Wei, arXiv:cond-mat/0403409), while its gaps are usually too narrow, and its spin splittings have had only one test against measurement (Sakano et al., arXiv:1205.3005)."}, "notes": ["The bands, and so the gap, were made self-consistent with spin–orbit coupling, with no atom moved.", "The crystal has an inversion, which with time reversal keeps every level twofold, so no band's spins are split.", "Coordinates of k are in the reciprocal axes of the conventional cell.", "The remaining notes are on the crystal's structure and ground state.", "The gap in r²SCAN+rVV10 is typically 20 to 30% too narrow, by our tests."], "structure": {"cell": {"a": 12.655, "b": 9.142, "c": 6.794}, "sites": [["Cs", "8g", 0.1553, 0.1596, 0.25], ["Hf", "4c", 0, 0.5805, 0.25], ["S", "4c", 0, 0.8368, 0.25], ["S", "8e", 0.3664, 0, 0]], "relaxed_in": "r²SCAN+rVV10", "starting_structure": "a calculated one, made by putting other elements into a structure from the Materials Project or the Crystallography Open Database and relaxing it with the learned potential PET-OMat"}, "values": {"r²SCAN_gap_without_the_coupling_eV": 2.35, "r²SCAN_gap_with_the_coupling_eV": 2.35, "valence_top_at": "zone-boundary point k = (1, 0, 0)", "conduction_bottom_at": "zone-boundary point k = (1, 0, 0)", "valence_spin_splitting_meV": 0, "valence_spin_splitting_coefficient_α_eV_Å": 0, "conduction_spin_splitting_meV": 0, "conduction_spin_splitting_coefficient_α_eV_Å": 0}, "ground_state": {"method": "r²SCAN+rVV10", "program": "dft", "energy_above_hull_meV_per_atom": 0, "magnetic_order": "none"}, "notes_on_the_results": {"notes": ["Without the coupling, neither edge is a threefold level that lies clear of the other bands, so no split-off energy is given."]}, "run_times": {"this_property": ["r²SCAN single point, 2 runs (12 atoms): 11 s (24 k-points) and 23 s (90 k-points) on 4 vCPUs (Intel Xeon).", "r²SCAN single point with band energies (12 atoms, 24 k-points, bands at 58 k-points): 13 s on 16 vCPUs (Intel Xeon).", "r²SCAN single point with band energies (12 atoms, 24 k-points, bands at 4 k-points): 12 s on 4 vCPUs (Intel Xeon).", "r²SCAN+SOC single point with band energies (12 atoms, 24 k-points, with a search for the band edges over many further k-points): 15 s on 16 vCPUs (Intel Xeon).", "Together these used 11 vCPU-minutes."]}}